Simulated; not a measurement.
{"formula": "YFe2", "space_group": "Fd-3m", "property": "relaxed structure and ground state", "method": {"name": "LDA", "program": "dft", "in_general": "The crystal is relaxed with density functional theory in a plane-wave PAW code, using LDA, the local density approximation, with spin. DFT starts from a learned potential's guess (PET-MAD or PET-OMat) where that lies near the starting structure, and from the starting structure too where the guess goes far. A few collinear magnetic orders are tried wherever a moment survives, and the relaxation keeps the starting symmetry unless such an order lowers it. All this is at 0 K, for perfectly ordered crystals, without zero-point energy, spin–orbit coupling, a Hubbard U or long-range dispersion forces.", "caveats": ["Its PAW files were made for PBE, and in tests two programs' LDA formation energies typically differed by 0.01 eV per atom, and by 0.02 in oxides."]}, "values": {"volume_Å3_per_atom": 14.39, "density_g_per_cm3": 7.71, "formation_energy_eV_per_atom": -0.018, "band_gap_eV": 0.0, "magnetic_order": "ferromagnetic", "net_spin_moment_μB_per_formula_unit": 2.58, "largest_atomic_spin_moment_μB": 1.48}, "structure": {"origin_choice": 2, "cell": {"a": 7.017}, "sites": [["Y", "8a", 0.125, 0.125, 0.125], ["Fe", "16d", 0.5, 0.5, 0.5]], "relaxed_in": "LDA", "starting_structure": "a calculated one from the Materials Project", "before_relaxation": {"space_group": "Fd-3m", "origin_choice": 2, "cell": {"a": 7.349}, "sites": [["Y", "8a", 0.125, 0.125, 0.125], ["Fe", "16d", 0.5, 0.5, 0.5]]}}, "notes_on_the_results": {"notes": ["Relaxed YFe₂: space group Fd-3m, 6 atoms in the primitive cell, 14.39 Å³ per atom, 7.71 g/cm³", "Neighbours: Y has 12 Fe at 2.91 Å and 4 Y at 3.04 Å. Fe has 6 Fe at 2.48 Å and 6 Y at 2.91 Å [icosahedron].", "Formation energy: −0.018 eV per atom, from hcp Y (space group P6_3/mmc) and hcp Fe (space group P6_3/mmc; LDA puts this form 160 meV per atom lower than bcc Fe).", "Magnetism: ferromagnetic, with a net moment of 2.58 μB per formula unit (μ₀M = 0.697 T). The moments within atomic spheres, whose radii are about 0.4 of each atom's shortest bond and so grow with it, are Y −0.19, Fe 1.48 μB.", "This is the lowest state found from 11 collinear starts. On the structure relaxed from parallel spins, rougher runs with fewer k-points give the states these energies in meV per Fe, by the share of Fe–Fe pairs that are opposed: parallel, 0; 1/4 at 2.48 Å and half at 4.30 Å, +69; 1/3 at 2.48 Å and 2/3 at 4.30 Å, +91; 2/3 at 2.48 Å and 2/3 at 4.30 Å (0.9 μB on Fe), +107. With each relaxed and with the full k-points, the best other state lies 68 meV per Fe higher. The list leaves out further states, from +127 up.", "Band gap (LDA): none, so it is a metal. The density of states at the Fermi level, averaged over about 0.1 eV, is 0.80 per eV per atom. Its spin polarisation is 6%, in favour of the majority spin."]}, "run_times": {"this_calculation": ["LDA single point, 16 runs: from 3 s (6 atoms, 5×5×5 k-mesh, spin-polarised) to 37 s (12 atoms, 500 k-points, spin-polarised) on 4 vCPUs, summing to 3.0 min.", "LDA relaxation (6 atoms, 432 k-points, spin-polarised, 6 steps): 6 s on 4 vCPUs (AMD EPYC).", "LDA single point, 2 runs (12 atoms, spin-polarised, light settings): 19 s (216 k-points) and 39 s (256 k-points) on 4 vCPUs.", "LDA relaxation (12 atoms, 256 k-points, spin-polarised, 6 steps): 3.4 min on 16 vCPUs (Intel Xeon).", "LDA single point with band energies (6 atoms, 1,024 k-points, bands at 96 k-points, spin-polarised): 9 s on 4 vCPUs (AMD EPYC).", "Together these used 71 vCPU-minutes."]}}